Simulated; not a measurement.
{"formula": "Zr3Ni4Ge2", "space_group": "P-62m", "property": "relaxed structure and formation energy", "method": {"name": "r²SCAN", "program": "dft", "known_error": "On magnetic metals in our tests, it missed measured formation enthalpies by 0.08 eV per atom and volumes by 2% on average. Its competing phases and elements may have used any of our builds. Put on one zero, their energies agreed within 0.13 meV per atom in nine of ten, but about one magnetic run in fifty ended in another state."}, "notes": ["A learned potential took the relaxation's first steps, and DFT finished it. No distortion of lower symmetry was looked for, except any that an order of spins or orbitals brings, so the crystal may be unstable against one.", "The hull is built from a list of measured and predicted phases of these elements, in the same method. Most of those were relaxed by a learned potential and then loosely by DFT, which in a few left the potential's cell as it was.", "In our tests the cohesive energies of 22 transition metals missed by 0.4 eV per atom on average, and a compound carries its elements' errors in proportion.", "The states at the Fermi level are averaged over about 0.1 eV.", "A label such as Ni1 counts that element's sites, in the structure's order.", "The formation energy is relative to ω-Zr (lower in r²SCAN than its usual form), ferromagnetic fcc Ni and diamond Ge.", "Our list of phases has no other structure of this formula, so none was compared."], "caution": "Some of these results are doubtful; see the notes after them.", "values": {"formation_energy_eV_per_atom": -0.651, "energy_above_hull_meV_per_atom": 68, "cohesive_energy_eV_per_atom": 5.48, "band_gap_eV": 0.0, "states_at_fermi_level_per_eV_per_atom": 0.77, "unenhanced_sommerfeld_coefficient_mJ_per_K2_per_mol_of_atoms": 1.81, "density_g_per_cm3": 7.94, "volume_Å3_per_atom": 15.2, "magnetic_order": "antiferromagnetic", "kind_of_order_is_decided_in_this_method": false, "net_moment_μB_per_formula_unit": 0.0, "dimensions_of_bonding": 3, "is_polar": false, "nearest_neighbours_Å": {"Ni–Ni": 2.45, "Zr–Ni": 2.48, "Ni–Ge": 2.5}, "neighbours": {"Zr": "7 Ni (1 at 2.48, 4 at 2.91 and 2 at 3.09 Å), 4 Ge at 2.77 Å and 4 Zr at 3.41 Å", "Ni1": "6 Ni at 2.45 Å and 3 Zr at 2.48 Å", "Ni2": "4 Ni (2 at 2.45 and 2 at 2.58 Å), 2 Ge at 2.50 Å and 6 Zr (4 at 2.91 and 2 at 3.09 Å) [distorted cuboctahedron]", "Ge": "3 Ni at 2.50 Å and 6 Zr at 2.77 Å"}, "shortest_distances_of_other_pairs_Å": {"Ge–Ge": 3.68}, "lowest_mixture_of_other_formulas": [{"formula": "ZrNiGe", "space_group": "F-43m", "share_of_atoms": 0.667, "formation_energy_eV_per_atom": -0.855, "structure_is_by_analogy": true}, {"formula": "ZrNi3", "space_group": "P6_3/mmc", "share_of_atoms": 0.222, "formation_energy_eV_per_atom": -0.441, "structure_is_from": "the Materials Project"}, {"formula": "ZrNi", "space_group": "Cmcm", "share_of_atoms": 0.111, "formation_energy_eV_per_atom": -0.456, "structure_is_from": "the Materials Project"}], "energy_above_that_mixture_meV_per_atom": 68}, "structure": {"cell": {"a": 6.369, "c": 3.893}, "sites": [["Zr", "3f", 0.39, 0, 0], ["Ni", "1a", 0, 0, 0], ["Ni", "3g", 0.7664, 0, 0.5], ["Ge", "2d", "1/3", "2/3", 0.5]], "relaxed_in": "r²SCAN", "before_relaxation": {"source": "a calculated one from the Alexandria database", "space_group": "P-62m", "cell": {"a": 6.46, "c": 3.867}, "sites": [["Zr", "3f", 0.3905, 0, 0], ["Ni", "1a", 0, 0, 0], ["Ni", "3g", 0.7624, 0, 0.5], ["Ge", "2d", "1/3", "2/3", 0.5]]}}, "notes_on_the_results": {"notes": ["The magnetic order is undecided, since the lowest states are too close to rank with confidence. DFT often gives a metal weak moments that the real one lacks, so this one's may not be real."]}, "run_times": {"relaxation_and_ground_state": ["The learned potential PET-OMat, first guess at the structure, which DFT may not use (9 atoms): 10 s on 4 vCPUs (AMD EPYC).", "r²SCAN single point, 8 runs (9 atoms): from 18 s (96 k-points, spin-polarised) to 51 s (324 k-points, spin-polarised, light settings) on 4 vCPUs (AMD EPYC), summing to 4.2 min.", "r²SCAN single point, 5 runs (18 atoms, spin-polarised): from 18 s (162 k-points, light settings) to 77 s (416 k-points) on 16 vCPUs (AMD EPYC), summing to 4.0 min.", "r²SCAN relaxation, 2 runs (spin-polarised, 6 steps): 24 s (9 atoms, 360 k-points) and 2.1 min (18 atoms, 416 k-points) on 16 vCPUs (AMD EPYC).", "r²SCAN single point with band energies (18 atoms, 416 k-points, bands at 170 k-points, spin-polarised): 1.7 min on 16 vCPUs (AMD EPYC).", "Together these used 2.5 vCPU-hours."]}}